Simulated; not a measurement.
{"title": "Selective deposition: MoCl₅ [molybdenum pentachloride] on a layer of the inhibitor pyridine on bare C54-TiSi₂(001)", "layer": {"each_molecule_binds_by": "pyridine → C₅H₄N* + H*", "molecules_in_the_full_cell": 6, "molecules_per_nm2": 3.8, "note": "The layer is taken as given here, whether or not it would form and last at a process's temperature."}, "notation": "A star marks what is bound to the surface, and an inhibitor's group is written as its formula in square brackets.", "series": [{"series": "Selective deposition: MoCl₅ [molybdenum pentachloride] on a layer of pyridine on each surface", "what_changes": "the surface"}, {"series": "Selective deposition: each precursor on a layer of pyridine on bare C54-TiSi₂(001)", "what_changes": "the precursor"}, {"series": "Selective deposition: MoCl₅ [molybdenum pentachloride] on a layer of each inhibitor on bare C54-TiSi₂(001)", "what_changes": "the inhibitor"}], "method": {"slab": "The slab was cut from the bulk crystal, with 4 atomic layers. The lowest 2 are held at the bulk's places. Learned potentials proposed the layer's packing. For this record DFT relaxed all but the 48 held atoms of the slab's 162 (Ti₃₂Si₆₄C₃₀H₃₀N₆), in a periodic cell of 12.55 by 12.62 Å at 98° (1.57 nm²) that is 25 Å high. Those atoms and that height are the full layer's.", "dft": "Plane-wave PAW DFT, with a cutoff of 510 eV (around which the plane waves fade out), a 2×2 mesh of k-points shifted from Γ by 0.5 and 0.5 of a step, Gaussian smearing of 0.2 eV and a dipole correction. Each gas is one molecule in a box, at the same cutoff. Structures were converged on r²SCAN+rVV10's own forces, to 0.05 eV/Å, or at worst 0.1, unless a doubt says otherwise, by our optimiser, in which a learned potential only chooses the next point. Each energy is then a single point with a search for lower electronic states, magnetic ones included. The values in optB88-vdW and rev-vdW-DF2 are such single points on r²SCAN+rVV10's structures, and not those methods' own minima or saddles.", "search": "The structures were proposed by the potential PET-MAD (PET-MAD-S 1.6, learned from r²SCAN without spin), with D3(BJ) added. For binding, the whole precursor was dropped on the layer from up to 32 starts, and the lowest were briefly annealed with the layer. A reaction's own start counts as bound too, unless the potential's way in to it has a hump that would hinder it. A lower start behind such a hump is noted, or listed as a reaction if it binds by over 1.8 eV. Each search's energies count from the lowest, in DFT, of a few forms of the layer alone, among them any lower one that it had itself made. These reactions were searched, unless a note says otherwise: the sort that is fastest on the clean face and up to two others, at the roomiest places that the layer leaves, and the likeliest of a few sorts of attack on the inhibitor. For each, the precursor was lowered into the layer from up to 32 starts, held with its bonds half made, and annealed. The lowest structures were climbed to saddles, or scanned along those bonds. Where the top was low, the precursor was also drawn back out by stages, to look for a higher point on its way in. DFT then converged the best path's top and its products, but didn't follow the path between them. A saddle has a negative curvature in DFT along the reacting bonds, and may have soft unstable motions besides. Where none was reached, the top is a structure that springs held, without the springs' energy, which can lie above or below the true saddle. Where the way in has a top too, the values are for the one whose free energy at 500 K is estimated to be higher, and each rate takes whichever is higher by its own method and temperature. A second learned potential also annealed some of the best structures, and its structure is used where DFT found that clearly lower. A lower pose or path, or another reaction altogether, may exist.", "warnings": "The optimiser's points go through the program's interface for dynamics, which can warn of a trajectory's energy whenever the search jumps to an unrelated structure. A real change of electronic state at a given structure shows against its single point, and is then listed as a doubt.", "states": "All of these are r²SCAN+rVV10's, unless a key names another method. An atom's number is its place in the cell, and a bonded neighbour is any atom within about 1.3 times the sum of the covalent radii, which at a saddle can be a mere contact. Energies count from the surface before the step, with any arriving gas far away. Atoms' moments are Hirshfeld's. The dipole is the whole cell's, and is positive where its positive end is on top. The room above a site is the mean distance to the inhibitors' nearest heavy atom from points 1.5, 3 and 4.5 Å above it, each counted up to 6 Å. Positions are those of the precursor and the atoms that hold it, with the vacuum along +z.", "rates": "Rates are by transition-state theory, from each named method's energies on r²SCAN+rVV10's structures, with a value for each temperature. The spread is the range of the methods' logarithms. rev-vdW-DF2 and optB88-vdW are close kin, so their agreement shows little. Gases are ideal, with their translation, rigid rotation, symmetry number and spin. Vibrations from the clean face are r²SCAN+rVV10's harmonic ones for the same sort of state without the inhibitor, so they leave out any entropy that crowding takes. Estimated vibrations come from a rule of ours, which turns a gas's rigid motions into soft vibrations and is fitted to calculated ones, so their prefactors are only typical ones. On 919 calculated states, most of them outside that fit, it misses the free energy's thermal part by 12% on average (about 13-fold in a rate at 280 °C), and by far more with bulky ligands, so it's shifted to match a like calculated state where there is one. Every site is taken to cover 0.2 nm², to match the calculated one, to ignore its neighbours and to trap each molecule that strikes it while it's empty. Desorption follows from that by detailed balance. “At once” marks a constant over kT/h, about 10¹³ s⁻¹, where this theory fails and no spread is given. A reaction's rate is how fast an unreacted site is converted for good, if that were its only reaction. A product can fall back until its by-product leaves, or until a further step uses it up, which is assumed to take a second. Only the time that a site spends unreacted is counted, so a rate can exceed that step's. The rate includes the wait for a molecule, so it can't exceed the collisions, and methods that all reach that limit may still differ on the barrier. Tunnelling, other conformers and a weakly bound molecule's free gliding are left out, so the spread isn't the whole error. These are single steps on an ideal face, and not rates of growth."}, "known_errors": ["This method's transition states missed our check against measurements: r²SCAN+rVV10 put 18 of 19, mostly of small molecules on silicon and metals, lower against the gas than experiments do, and was off by 0.38 eV on average (76% of their mean size, or 3.7 decades in a rate at 250 °C), and rev-vdW-DF2 by 0.30 eV (59%). A second check judged r²SCAN+rVV10's mean errors by pass marks that we fixed beforehand. Its measurements are mostly of small molecules, and its desorptions mostly of weakly bound ones, near 200 K. The 55 free-energy barriers to desorption from metals were 22% off, mostly too high, which passes, but is no better than guessing one value for all (rev-vdW-DF2 was 30% off, mostly too low, and misses). Without Au and Ag r²SCAN+rVV10's error is 32%, which would miss. The 31 on bare oxides and graphite were 18% off, which passes (rev-vdW-DF2 was 29% off, and misses). The 20 prefactors of desorption were 1.5 decades off, mostly too high, which only just passes, but is no better than guessing one value for all. The 16 free-energy barriers to a first reaction on metals were 26% off, mostly too low, which misses (rev-vdW-DF2 was 26% off, mostly too low, and misses). The 14 free-energy barriers to a layer's decomposition on metals were 51% off, mostly too high, which misses, and is no better than guessing one value for all (rev-vdW-DF2 was 50% off, and misses). The worst was four times too high, in a perfect layer that left its fragments no free site, and 3 more layers gave no value. The 10 chances that a precursor reacts at a collision were 4.2 decades off, too high in 8, which misses, and is no better than guessing one value for all (rev-vdW-DF2 was 4.0 decades off, too high in 8, and misses). About half of those references are our estimates from the dose that saturates a face, whereas the calculation is for its best site. The 12 chances that H₂ or CH₄ reacts at a collision with a metal were 1.6 decades off, too high in 12, which passes (rev-vdW-DF2 was 1.0 decades off, too high in 10, and passes). The 43 full layers' densities were 27% off, which misses. On metals the outcome was right for 42 of 43 molecules that react on heating, and 18 of 27 that leave whole, which misses. Another 5 of its slowest cases hadn't ended. No rate was checked for a precursor of Mo, Ru or Hf, on a native oxide, or for any precursor on a layer.", "The layer is one packing in a small periodic cell, on an ideal slab, and a missing molecule repeats in every cell. A real layer has a range of gaps, and boundaries and dirt, and can spread aside to make room. A co-reactant can also change it, as by hydrolysing a silane's remaining ligands. So these numbers don't say whether a real film grows. No barrier in a layer has been checked against a measurement.", "Forty cases on layers were searched again, from another seed and with twice the effort. In r²SCAN+rVV10, 76 bound states moved by 0.06 eV on average (5% of the binding), and three were lower by 0.2 to 0.9 eV. 126 reactions' tops moved by 0.15 eV (13% of their mean distance from the gas's level): 12 were lower by 0.2 to 1.3 eV, and 14 higher by 0.2 to 1.0. So the fastest rate at 250 °C moved over a hundredfold on 17 of 75 faces. Both searches share their potentials and their rules for sites, and can miss the same path.", "Outside the rates, energies are electronic ones, extrapolated to no smearing, with no zero-point, thermal or entropy terms and no spin–orbit coupling. They hold for this slab and coverage, and the slab's size wasn't varied for this case.", "These are calculated steps on ideal slabs, and no forecast of whether or where a film grows, even where the methods agree. A rule that we built on such steps called 22 of 50 published cases of selective deposition rightly (44%), where always saying “no selectivity” gets 25.", "The TiSi₂(001) slab isn't in its lowest form. The values here count from the slab as it was prepared, unless they say otherwise. We didn't test whether a state has taken a lower form."], "on_the_full_layer": {"the_layer_alone": {"room_above_the_roomiest_site_Å": 2.7, "work_function_eV": 2.46, "dipole_e_Å": 1.24}, "binding": {"value": {"quantity": "adsorption energy of the whole precursor, which is negative where it binds", "eV": {"r²SCAN+rVV10": -2.89, "optB88-vdW": -2.57, "rev-vdW-DF2": -2.24}, "agreement": "The slab's 3 methods with dispersion agree on the sign, and span 0.65 eV, or 22% of r²SCAN+rVV10's value."}, "held_by": "bonding of its Cl to the face's Ti", "shortest_distances_Å": {"its Cl to the face's Ti": 2.64}, "height_of_its_Mo_above_the_undisturbed_layer's_highest_heavy_atom_Å": 0.0, "bader_charge_of_the_bound_molecule_e": -1.43}, "reactions": [{"sort": "scission of its Mo–Cl bond", "equation": "MoCl₅ → MoCl₄* + Cl*", "outcome": "Its products didn't keep their bonds as DFT relaxed them."}, {"sort": "an attack at the N that anchors the inhibitor, with a ligand going to the face's Ti", "equation": "[C₅H₄N]* + MoCl₅ → Cl* + [C₅H₄N]MoCl₄*", "outcome": "Its products didn't keep their bonds as DFT relaxed them."}], "rates": {"celsius": [250, 400, 550], "gas_pressure_Pa": 10, "log10_collisions_with_a_site_per_second": [4.1, 4.1, 4.0], "the_whole_molecule": {"vibrations": "estimated", "entropy_of_adsorption_J_per_mol_K_at_400_C_and_1_bar": -220, "desorption": {"log10_prefactor_per_second_at_400_C": 19.4, "arrhenius_activation_energy_eV_at_400_C": {"r²SCAN+rVV10": 2.8, "rev-vdW-DF2": 2.15, "optB88-vdW": 2.49}, "log10_rate_constant_per_second": {"r²SCAN+rVV10": [-7.7, -1.6, 2.2], "rev-vdW-DF2": [-1.4, 3.3, 6.2], "optB88-vdW": [-4.6, 0.8, 4.1], "spread": [6.3, 4.9, 4.0]}}, "log10_share_of_sites_taken_if_it_did_not_react": {"r²SCAN+rVV10": [0.0, 0.0, 0.0], "rev-vdW-DF2": [0.0, -0.1, -2.1], "optB88-vdW": [0.0, 0.0, -0.3], "spread": [0.0, 0.1, 2.1]}}}, "notes_on_the_results": {"doubts": ["No reaction with lasting products was found, which doesn't show that there is none."]}}, "on_the_layer_with_one_molecule_missing": {"the_layer_alone": {"room_above_the_roomiest_site_Å": 3.0, "work_function_eV": 2.68, "dipole_e_Å": 1.07}, "binding": {"value": {"quantity": "adsorption energy of the whole precursor, which is negative where it binds", "eV": {"r²SCAN+rVV10": -4.21, "optB88-vdW": -4.12, "rev-vdW-DF2": -4.05}, "agreement": "The slab's 3 methods with dispersion agree on the sign, and span 0.16 eV, or 4% of r²SCAN+rVV10's value."}, "held_by": "bonding of its Cl to the face's Ti, bonding of its Mo to the face's Si and bonding of its Mo to an inhibitor's H", "shortest_distances_Å": {"its Cl to the face's Ti": 2.36, "its Mo to the face's Si": 2.57}, "height_of_its_Mo_above_the_undisturbed_layer's_highest_heavy_atom_Å": -2.1, "bader_charge_of_the_bound_molecule_e": -1.6, "changes_among_the_surface's_own_bonds": "Si67–Si91 and Si84–Si95 formed"}, "reactions": [{"sort": "scission of its Mo–Cl bond", "equation": "MoCl₅ → MoCl₄* + Cl*", "outcome": "DFT converged a saddle, which in the learned potential leads from the whole precursor to the products.", "doubts": ["Some of these results are doubtful; see the notes after them."], "values": [{"quantity": "energy of the saddle, from the layer and the gas apart", "eV": {"r²SCAN+rVV10": -3.98, "optB88-vdW": -3.87, "rev-vdW-DF2": -3.77}, "agreement": "The slab's 3 methods with dispersion agree on the sign, and span 0.21 eV, or 5% of r²SCAN+rVV10's value."}, {"quantity": "barrier, from the bound precursor to the saddle", "eV": {"r²SCAN+rVV10": 0.23, "optB88-vdW": 0.25, "rev-vdW-DF2": 0.28}, "agreement": "The slab's 3 methods with dispersion span 0.05 eV, or 22% of r²SCAN+rVV10's value."}, {"quantity": "that top less the same reaction's on the clean face, each from its own reactants apart, in its own cell and at its own best site, which needn't be the same one", "eV": {"r²SCAN+rVV10": 3.27, "optB88-vdW": 2.93, "rev-vdW-DF2": 3.03}, "agreement": "The slab's 3 methods with dispersion agree on the sign, and span 0.34 eV, or 10% of r²SCAN+rVV10's value."}, {"quantity": "reaction energy with all the products on the surface, from the layer and the gas apart", "eV": {"r²SCAN+rVV10": -5.52, "optB88-vdW": -5.34, "rev-vdW-DF2": -5.28}, "agreement": "The slab's 3 methods with dispersion agree on the sign, and span 0.24 eV, or 4% of r²SCAN+rVV10's value."}], "states": [{"state": "the reaction's top", "energy_eV": -3.98, "lengths_Å": {"Mo152–Cl153": 3.08, "Mo152–Si91": 2.62, "Cl153–Si85": 3.14}, "height_of_its_Mo_above_the_undisturbed_layer's_highest_heavy_atom_Å": -2.1, "other_changes_among_the_surface's_own_bonds": "Si67–Si91 and Si84–Si95 formed, and Si85–Si91 parted", "bonded_neighbours_Å": {"Si85": "Si62 2.35, Si94 2.58, Si89 2.62, Ti53 2.54, Ti78 2.56, Ti75 2.76, Ti77 2.84", "Si91": "Si67 2.38, Si84 2.71, Si87 2.72, Ti53 2.53, Ti76 2.58, Ti77 2.73, Ti75 2.77, Mo152 2.62", "Mo152": "H118 1.80, Cl157 2.39, Cl155 2.41, Cl156 2.44, Cl154 2.44, Si91 2.62, Si87 2.92", "Cl153": "Ti75 2.31"}, "bader_charges_e": {"Si85": -0.48, "Si91": -0.68, "Mo152": 1.41, "Cl153": -0.63}, "moments_muB": {"cell": 1.01, "Si85": 0.0, "Si91": 0.01, "Mo152": 1.25, "Cl153": 0.01}, "work_function_eV": 3.51, "dipole_e_Å": 0.32}, {"state": "the products on the surface", "energy_eV": -5.52, "lengths_Å": {"Mo152–Cl153": 5.93, "Mo152–Si91": 2.44, "Cl153–Si85": 4.8}, "height_of_its_Mo_above_the_undisturbed_layer's_highest_heavy_atom_Å": -2.4, "other_changes_among_the_surface's_own_bonds": "Si67–Si91 and Si84–Si95 formed, and Si67–Si84 parted", "bonded_neighbours_Å": {"Si85": "Si62 2.37, Si94 2.60, Si89 2.60, Ti53 2.55, Ti78 2.59, Ti75 2.80, Ti77 2.85", "Si91": "Si67 2.42, Si84 2.66, Si87 2.80, Mo152 2.44, Ti53 2.50, Ti76 2.62, Ti75 2.72, Ti77 2.76", "Mo152": "H118 1.71, Cl155 2.38, Cl154 2.42, Cl157 2.47, Cl156 2.72, Si91 2.44, Si87 2.47", "Cl153": "Si83 2.30, Ti75 2.82"}, "bader_charges_e": {"Si85": -0.48, "Si91": -0.45, "Mo152": 1.04, "Cl153": -0.74}, "moments_muB": {"cell": 0.77, "Si85": 0.0, "Si91": -0.01, "Mo152": 0.85, "Cl153": 0.0}, "work_function_eV": 3.42, "dipole_e_Å": 0.41}], "positions_Å": {"the reaction's top": "Ti53 7.17 4.67 10.31; Si62 8.06 2.03 10.22; Ti75 9.34 5.43 12.38; Ti76 6.06 8.63 12.59; Ti77 5.05 3.94 12.53; Ti78 8.59 0.73 12.42; Si85 7.78 3.16 12.27; Si87 3.96 6.30 12.50; Si89 10.38 3.00 12.57; Si91 6.66 6.14 12.30; Si94 5.90 1.41 12.55; H118 4.30 6.90 13.99; Mo152 5.80 6.27 14.77; Cl153 8.64 5.12 14.56; Cl154 6.26 8.65 14.99; Cl155 5.32 3.90 14.90; Cl156 7.04 6.11 16.86; Cl157 4.11 6.59 16.43"}, "notes_on_the_results": {"doubts": ["The search moved inhibitors by up to 1.6 Å across the face, and the energies include that. No barrier to those moves was calculated, so the layer may block more than this shows.", "Bonds that the equation doesn't show have changed in the products on the surface (Si83–Si95 and Mo152–Cl156 parted), and its energy includes that."]}}], "not_searched": ["No further reaction was searched, since in the learned potential the precursor reacts freely with the face itself."], "note_on_the_rates": "The bound precursor hardly leaves at these temperatures, so its metal is taken up however slowly it then reacts.", "rates": {"celsius": [250, 400, 550], "gas_pressure_Pa": 10, "log10_collisions_with_a_site_per_second": [4.1, 4.1, 4.0], "the_whole_molecule": {"vibrations": "estimated", "entropy_of_adsorption_J_per_mol_K_at_400_C_and_1_bar": -220, "desorption": {"log10_prefactor_per_second_at_400_C": 19.4, "arrhenius_activation_energy_eV_at_400_C": {"r²SCAN+rVV10": 3.99, "rev-vdW-DF2": 3.83, "optB88-vdW": 3.9}, "log10_rate_constant_per_second": {"r²SCAN+rVV10": [-19.1, -10.5, -5.1], "rev-vdW-DF2": [-17.6, -9.3, -4.1], "optB88-vdW": [-18.3, -9.9, -4.5], "spread": [1.5, 1.2, 1.0]}}, "log10_share_of_sites_taken_if_it_did_not_react": {"r²SCAN+rVV10": [0.0, 0.0, 0.0], "rev-vdW-DF2": [0.0, 0.0, 0.0], "optB88-vdW": [0.0, 0.0, 0.0], "spread": [0.0, 0.0, 0.0]}}, "reactions": [{"equation": "MoCl₅ → MoCl₄* + Cl*", "vibrations": "from the clean face and estimated", "over_its_transition_state_from_the_bound_molecule": {"log10_prefactor_per_second_at_400_C": 13.2, "arrhenius_activation_energy_eV_at_400_C": {"r²SCAN+rVV10": 0.15, "rev-vdW-DF2": 0.21, "optB88-vdW": 0.18}, "log10_rate_constant_per_second": {"r²SCAN+rVV10": [11.7, 12.0, 12.3], "rev-vdW-DF2": [11.2, 11.7, 12.0], "optB88-vdW": [11.5, 11.9, 12.1], "spread": [0.5, 0.3, 0.3]}}, "log10_reverse_rate_constant_per_second": {"r²SCAN+rVV10": [-3.6, -0.3, 1.9], "rev-vdW-DF2": [-3.2, 0.0, 2.1], "optB88-vdW": [-2.9, 0.3, 2.3], "spread": [0.7, 0.6, 0.4]}, "log10_chance_that_a_colliding_molecule_reacts_before_it_leaves": {"r²SCAN+rVV10": [0.0, 0.0, 0.0], "rev-vdW-DF2": [0.0, 0.0, 0.0], "optB88-vdW": [0.0, 0.0, 0.0], "spread": [0.0, 0.0, 0.0]}, "log10_rate_per_site_per_second": {"r²SCAN+rVV10": [4.1, 4.1, 4.0], "rev-vdW-DF2": [4.1, 4.1, 4.0], "optB88-vdW": [4.1, 4.1, 4.0], "spread": [0.0, 0.0, 0.0]}}]}}, "notes_on_the_results": {"doubts": ["This four-layer slab takes a slight (2×1) distortion, which is calculated and not a measured one."]}, "run_times": ["annealing of the layer with the learned potential PET-MAD and D3(BJ), 2 runs (151 to 162 atoms): 417 to 461 s each on 16 vCPUs (AMD EPYC).", "search for the precursor's poses on the layer with the learned potential PET-MAD and D3(BJ), 2 runs (157 to 168 atoms): 611 to 708 s each on 16 vCPUs (AMD EPYC).", "search for the precursor's reaction in the layer with the learned potential PET-MAD and D3(BJ), 3 runs (157 to 168 atoms): 2,606 to 3,299 s each on 16 vCPUs (AMD EPYC, Intel Xeon).", "r²SCAN+rVV10 relaxation of a molecule in the DFT code, with the learned potential PET-MAD choosing the steps (6 atoms): 102 s on 8 vCPUs (AMD EPYC).", "r²SCAN+rVV10 single point of a molecule in the DFT code, with a search for lower electronic states (6 atoms): 49 s on 8 vCPUs (AMD EPYC).", "r²SCAN+rVV10 relaxation, with the learned potential PET-MAD choosing the steps, 12 runs (151 to 168 atoms): 59 to 3,090 s each on 16 vCPUs (AMD EPYC, Intel Xeon).", "anneals by molecular dynamics, and relaxations with a learned potential, and not DFT, 5 runs (157 to 168 atoms): 50 to 171 s each on one shared H100.", "r²SCAN+rVV10 single point, with a search for lower electronic states, 8 runs (151 to 168 atoms): 450 to 1,334 s each on 16 vCPUs (AMD EPYC, Intel Xeon).", "r²SCAN+rVV10 search for a saddle in the DFT code, with the learned potential PET-MAD choosing the steps, 4 runs (157 to 168 atoms): 1,548 to 2,228 s each on 16 vCPUs (AMD EPYC, Intel Xeon).", "rev-vdW-DF2 single point, with a search for lower electronic states, 8 runs (151 to 168 atoms): 305 to 832 s each on 16 vCPUs (AMD EPYC, Intel Xeon).", "optB88-vdW single point, with a search for lower electronic states, 8 runs (151 to 168 atoms): 186 to 912 s each on 16 vCPUs (AMD EPYC, Intel Xeon).", "rev-vdW-DF2 single point of a molecule in the DFT code, with a search for lower electronic states (6 atoms): 35 s on 8 vCPUs (AMD EPYC).", "optB88-vdW single point of a molecule in the DFT code, with a search for lower electronic states (6 atoms): 52 s on 8 vCPUs (AMD EPYC)."]}